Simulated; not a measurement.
{"material": "Al0.75Sc0.25N with Zr on 6.25% of the cation sites and compensating vacancies on 2.08% of the cation sites, stress-free", "series": ["Wurtzites with 3 Zr on cation sites and 1 cation vacancy, in a cell of 48 formula units, stress-free: the host changes", "Al0.75Sc0.25N with 3 X on cation sites and 1 cation vacancy, in a cell of 48 formula units, stress-free: the element X changes", "Al0.75Sc0.25N with 3n Zr on cation sites and n cation vacancies, in a cell of 48 formula units, stress-free: the number n changes"], "method": "Plane-wave PAW DFT in our DFT code, with static nuclei, in a neutral periodic cell of 48 formula units, Al32Sc12Zr3N48. Structures were searched with the learned potential PET-MAD, which also proposed the steps, and relaxed on r²SCAN+rVV10's forces at the k-point (¼, ¼, ¼). Values in r²SCAN, PBEsol and LDA are each relaxed again in that functional, on its own lattice, and HSE06's are single points on the r²SCAN+rVV10 structures. Energies, gaps and charges are taken on four k-points that include Γ, after a search for lower electronic states, which also tries spin in the main method, and in the others if the gap is narrow. A gap is between the last filled and the first empty level there, a defect's included. The smooth cutoff is centred at 570 eV, or 510 eV in HSE06. The cell's size and c/a are free, and it keeps its hexagonal or cubic shape. The cations are in one fixed quasi-random arrangement. Coordinations are Hoppe's effective ones, with their weighted bond lengths. PET-MAD tried each compensating vacancy or guest anion on each site in turn, separately in each stress-free phase. The layered structure is the wurtzite's own cell, relaxed with each column's mean buckling held at zero, so it needn't be a minimum. Rock salt and zinc blende have a quasi-random arrangement of their own. Two cells' levels are lined up by the mean electrostatic potential at their N atoms. There is no vibrational, surface or interface energy.", "known_errors": ["The checks against measurements give mean differences, for r²SCAN+rVV10 unless another method is named. Our marks were set beforehand. A value's is in brackets, and changes between compositions or stresses have to be within 50% of their size, with 80% going the right way.", "The lattice constant a, against AlScN and GaScN films: 0.8% off on 13 values (mark 1%); the changes are 31% off; 9 of 9 go the right way. This met our marks.", "The ratio c/a, against AlScN, AlBN, GaScN and ZnMgO films: 0.9% off on 20 values (mark 1.5%); the changes are 33% off; 12 of 12 go the right way. This met our marks.", "The HSE06 gap, against AlScN, AlBN, AlYN and ZnMgO films: 12% off on 13 values (mark 10%); the changes are 39% off; 7 of 8 go the right way. This missed our marks.", "The dopant's share past which rock salt is lower than wurtzite, against where it first appears in films: 33% off on 4 values (mark 25%). This missed our marks. It's 49% against 35 to 40% in AlScN, 37% against 58% in ZnMgO, and 19% against 30% in AlCrN.", "Other dopants weren't checked, nor the effects of vacancies or strain.", "VASP's r²SCAN+rVV10 differs by 1% on 7 energies (of 339 meV per formula unit on average).", "In undoped crystals, on 33 energies (of 350 meV per formula unit on average), the differences from the RPA are 3% for r²SCAN+rVV10, 5% for r²SCAN, 9% for PBEsol, 6% for LDA and 4% for HSE06.", "A doped cell's stress-free phases are searched twice, the second time harder. So a lower form may remain.", "Another quasi-random arrangement of the dopants changed 36 energies between phases by 5% on average, and 27 meV per formula unit at most."], "energy_over_the_wurtzite_phase_meV_per_formula_unit": {"layered hexagonal (held flat)": {"r²SCAN+rVV10": 85.1, "r²SCAN": 94.0, "PBEsol": 50.7, "LDA": 44.6, "HSE06": 81.7, "methods_agree_on_the_sign": "yes"}, "rock salt": {"r²SCAN+rVV10": 119.2, "r²SCAN": 163.0, "PBEsol": 41.0, "LDA": 21.1, "HSE06": 124.9, "methods_agree_on_the_sign": "yes"}, "zinc blende": {"r²SCAN+rVV10": 137.7, "r²SCAN": 134.9, "PBEsol": 129.0, "LDA": 135.6, "HSE06": 141.0, "methods_agree_on_the_sign": "yes"}}, "lowest_of_these": {"r²SCAN+rVV10": "wurtzite", "r²SCAN": "wurtzite", "PBEsol": "wurtzite", "LDA": "wurtzite", "HSE06": "wurtzite"}, "changes": {"from": "AlN with Sc on 25% of the cation sites, stress-free", "the layered hexagonal (held flat) phase's energy over the wurtzite phase's, in meV per formula unit": {"r²SCAN+rVV10": -26.5, "r²SCAN": -28.3, "PBEsol": -24.1, "LDA": -21.8, "HSE06": -28.0, "methods_agree_on_the_sign": "yes"}, "the rock salt phase's energy over the wurtzite phase's, in meV per formula unit": {"r²SCAN+rVV10": -38.5, "r²SCAN": -39.4, "PBEsol": -33.5, "LDA": -32.3, "HSE06": -35.4, "methods_agree_on_the_sign": "yes"}, "the zinc blende phase's energy over the wurtzite phase's, in meV per formula unit": {"r²SCAN+rVV10": 37.9, "r²SCAN": 36.0, "PBEsol": 35.6, "LDA": 39.1, "HSE06": 37.3, "methods_agree_on_the_sign": "yes"}, "the wurtzite phase's gap, in eV": {"r²SCAN+rVV10": -1.15, "r²SCAN": -1.18, "PBEsol": -1.03, "LDA": -1.03, "HSE06": -1.22, "methods_agree_on_the_sign": "yes"}, "the wurtzite phase's last filled and first empty levels, in eV": {"HSE06": [0.8, -0.41]}}, "phases": {"wurtzite": {"search": "PET-MAD relaxed 91 starts, of which 88 kept this phase, and r²SCAN+rVV10 refined 6.", "r²SCAN+rVV10": {"a_A": 3.276, "c_A": 4.933, "c_over_a": 1.506, "mean_u": 0.4037, "least_and_most_buckling_of_a_column_A": [0.06, 0.59], "volume_per_cation_site_A3": 22.92, "by_element": {"Al": {"coordination": 4.0, "bond_A": 1.902, "bader_charge_e": 2.5}, "Sc": {"coordination": 4.0, "bond_A": 2.086, "bader_charge_e": 1.89}, "Zr": {"coordination": 4.5, "bond_A": 2.104, "bader_charge_e": 2.32}, "N": {"coordination": 3.7, "bond_A": 1.943, "bader_charge_e": -2.28}}}, "r²SCAN": {"a_A": 3.279, "c_A": 4.949}, "PBEsol": {"a_A": 3.284, "c_A": 4.908}, "LDA": {"a_A": 3.26, "c_A": 4.858}, "gap_eV": {"r²SCAN+rVV10": 2.78, "r²SCAN": 2.79, "PBEsol": 2.4, "LDA": 2.37, "HSE06": 3.59}, "lowest_sites_found": [{"what": "cation vacancy", "bonded_sites": ["N", "N", "N", "N"], "nearest_dopant_A": 3.1}]}, "layered hexagonal (held flat)": {"r²SCAN+rVV10": {"a_A": 3.426, "c_A": 4.305, "c_over_a": 1.256, "mean_u": 0.5, "least_and_most_buckling_of_a_column_A": [0.0, 0.0], "volume_per_cation_site_A3": 21.88, "by_element": {"Al": {"coordination": 4.4, "bond_A": 1.965, "bader_charge_e": 2.51}, "Sc": {"coordination": 4.8, "bond_A": 2.109, "bader_charge_e": 1.88}, "Zr": {"coordination": 4.8, "bond_A": 2.101, "bader_charge_e": 2.31}, "N": {"coordination": 4.4, "bond_A": 2.004, "bader_charge_e": -2.29}}}, "r²SCAN": {"a_A": 3.431, "c_A": 4.312}, "PBEsol": {"a_A": 3.432, "c_A": 4.292}, "LDA": {"a_A": 3.407, "c_A": 4.251}, "gap_eV": {"r²SCAN+rVV10": 2.03, "r²SCAN": 2.05, "PBEsol": 1.64, "LDA": 1.6, "HSE06": 2.84}, "last_filled_and_first_empty_levels'_shifts_from_the_wurtzite_phase_eV": {"HSE06": [0.54, -0.21]}}, "rock salt": {"search": "PET-MAD relaxed 91 starts, of which 91 kept this phase, and r²SCAN+rVV10 refined 13.", "r²SCAN+rVV10": {"a_A": 4.218, "volume_per_cation_site_A3": 18.76, "by_element": {"Al": {"coordination": 5.8, "bond_A": 2.063, "bader_charge_e": 2.52}, "Sc": {"coordination": 5.9, "bond_A": 2.165, "bader_charge_e": 1.89}, "Zr": {"coordination": 5.9, "bond_A": 2.159, "bader_charge_e": 2.34}, "N": {"coordination": 5.6, "bond_A": 2.091, "bader_charge_e": -2.3}}}, "r²SCAN": {"a_A": 4.224}, "PBEsol": {"a_A": 4.216}, "LDA": {"a_A": 4.182}, "gap_eV": {"r²SCAN+rVV10": 1.41, "r²SCAN": 1.43, "PBEsol": 0.96, "LDA": 0.91, "HSE06": 2.13}, "last_filled_and_first_empty_levels'_shifts_from_the_wurtzite_phase_eV": {"HSE06": [0.34, -1.12]}, "lowest_sites_found": [{"what": "cation vacancy", "bonded_sites": ["N", "N", "N", "N", "N", "N"], "nearest_dopant_A": 3.0}]}, "zinc blende": {"search": "PET-MAD relaxed 91 starts, of which 91 kept this phase, and r²SCAN+rVV10 refined 8.", "r²SCAN+rVV10": {"a_A": 4.536, "volume_per_cation_site_A3": 23.33, "by_element": {"Al": {"coordination": 4.0, "bond_A": 1.911, "bader_charge_e": 2.48}, "Sc": {"coordination": 4.0, "bond_A": 2.067, "bader_charge_e": 1.86}, "Zr": {"coordination": 3.9, "bond_A": 2.048, "bader_charge_e": 2.24}, "N": {"coordination": 3.8, "bond_A": 1.947, "bader_charge_e": -2.26}}}, "r²SCAN": {"a_A": 4.543}, "PBEsol": {"a_A": 4.538}, "LDA": {"a_A": 4.501}, "gap_eV": {"r²SCAN+rVV10": 2.04, "r²SCAN": 2.06, "PBEsol": 1.66, "LDA": 1.65, "HSE06": 2.73}, "last_filled_and_first_empty_levels'_shifts_from_the_wurtzite_phase_eV": {"HSE06": [0.25, -0.61]}, "lowest_sites_found": [{"what": "cation vacancy", "bonded_sites": ["N", "N", "N", "N"], "nearest_dopant_A": 3.2}]}}, "r²SCAN+rVV10_structure_of_the_wurtzite_phase": {"cell_A": [[9.827, 0.0, 0.0], [0.0, 11.347, 0.0], [0.0, 0.0, 9.866]], "fractional_positions": {"Al": "0.9996 0.0042 0.0049; 0.1610 0.2508 0.0031; 0.0001 0.1624 0.2535; 0.1644 0.4057 0.2498; 0.9965 0.9996 0.5049; 0.1524 0.2531 0.5029; 0.9970 0.1628 0.7567; 0.1647 0.4176 0.7562; 0.0006 0.4909 0.0002; 0.1576 0.9228 0.2580; 0.0069 0.4985 0.5041; 0.1598 0.7545 0.5144; 0.9922 0.6689 0.7558; 0.1606 0.9222 0.7522; 0.3298 0.1719 0.2662; 0.5020 0.4065 0.2694; 0.5075 0.2416 0.5000; 0.3320 0.4953 0.0086; 0.4999 0.7567 0.0022; 0.5067 0.9235 0.2610; 0.5119 0.7576 0.5057; 0.5009 0.9158 0.7492; 0.8394 0.2444 0.0060; 0.6670 0.1606 0.2569; 0.6734 0.9975 0.5083; 0.8380 0.2333 0.5033; 0.6728 0.1572 0.7527; 0.8353 0.7583 0.0004; 0.8335 0.9253 0.2591; 0.8310 0.7552 0.5072; 0.6742 0.6827 0.7519; 0.8422 0.9178 0.7512", "Sc": "0.1624 0.7524 0.9788; 0.3281 0.0042 0.0064; 0.4986 0.2519 0.9968; 0.3296 0.9932 0.4861; 0.3259 0.1677 0.7314; 0.5065 0.4183 0.7096; 0.3357 0.6743 0.2432; 0.3288 0.4986 0.4807; 0.3382 0.6666 0.7398; 0.6721 0.9953 0.9925; 0.8259 0.4079 0.2723; 0.6634 0.6701 0.2536", "Zr": "0.0001 0.6687 0.2448; 0.8383 0.4122 0.7127; 0.6688 0.5035 0.9755", "N": "0.9984 0.0023 0.1977; 0.1644 0.2444 0.1979; 0.0017 0.1585 0.4448; 0.1508 0.4089 0.4379; 0.0015 0.0030 0.6963; 0.1403 0.2605 0.6946; 0.0005 0.1659 0.9500; 0.1665 0.4168 0.9509; 0.0058 0.4905 0.1931; 0.1637 0.7670 0.1910; 0.0005 0.6654 0.4564; 0.1440 0.9080 0.4475; 0.0150 0.5125 0.6975; 0.1510 0.7575 0.7136; 0.9811 0.6544 0.9529; 0.1543 0.9282 0.9422; 0.3303 0.0043 0.2292; 0.4995 0.2427 0.2135; 0.3254 0.1774 0.4631; 0.4974 0.4001 0.4607; 0.3307 0.9855 0.6999; 0.5175 0.2359 0.6946; 0.3183 0.1751 0.9430; 0.4868 0.4229 0.9371; 0.3330 0.4852 0.2092; 0.4990 0.7709 0.1920; 0.3326 0.6894 0.4636; 0.5170 0.9181 0.4510; 0.3182 0.4933 0.6905; 0.5156 0.7577 0.6971; 0.3453 0.6590 0.9623; 0.4935 0.9111 0.9396; 0.6683 0.0009 0.2044; 0.8329 0.2350 0.1999; 0.6715 0.1588 0.4491; 0.8558 0.3987 0.4838; 0.6714 0.9941 0.7056; 0.8331 0.2257 0.6941; 0.6803 0.1709 0.9432; 0.8492 0.4022 0.9449; 0.6532 0.4894 0.1940; 0.8366 0.7680 0.1921; 0.6718 0.6894 0.4510; 0.8365 0.9197 0.4520; 0.6778 0.5190 0.7456; 0.8389 0.7559 0.6997; 0.6685 0.6900 0.9526; 0.8530 0.9134 0.9416"}}, "run_times": ["one phase's search with PET-MAD, and its r²SCAN+rVV10 relaxations in our DFT code, 6 runs (95 atoms): 313 to 658 s each on 8 vCPUs (AMD EPYC).", "one route's r²SCAN+rVV10 relaxations and elastic bands in our DFT code, with starts and steps from PET-MAD (95 atoms): 871 s on 8 vCPUs (Intel Xeon).", "r²SCAN+rVV10 single points in our DFT code, with a search for lower electronic states and Bader charges (95 atoms): 557 s on 16 vCPUs (AMD EPYC).", "the phases, bands and saddle relaxed again in r²SCAN, in our DFT code, with steps from PET-MAD (95 atoms): 606 s on 8 vCPUs (AMD EPYC).", "r²SCAN single points in our DFT code, with a search for lower electronic states (95 atoms): 186 s on 16 vCPUs (AMD EPYC).", "the phases, bands and saddle relaxed again in PBEsol, in our DFT code, with steps from PET-MAD (95 atoms): 506 s on 8 vCPUs (AMD EPYC).", "PBEsol single points in our DFT code, with a search for lower electronic states (95 atoms): 58 s on 16 vCPUs (AMD EPYC).", "the phases, bands and saddle relaxed again in LDA, in our DFT code, with steps from PET-MAD (95 atoms): 553 s on 8 vCPUs (AMD EPYC).", "LDA single points in our DFT code, with a search for lower electronic states (95 atoms): 53 s on 16 vCPUs (AMD EPYC).", "HSE06 single points in our DFT code, with a search for lower electronic states (95 atoms): 65 s on one H200."]}